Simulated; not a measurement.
{"formula": "C8H20N6O4S2", "space_group": "P-1", "property": "orbital make-up of the electronic states", "method": {"name": "r²SCAN+rVV10, with Löwdin's projections of the states", "program": "our DFT code", "known_error": "In our tests on 61 crystals, our DFT code and VASP agreed within 0.05 eV on a centre and 1 point on a share nine times in ten, but another choice of orbitals often changes a share by 10 to 60% of itself, and typically moves a centre by 0.1 eV, or by 0.3 for an early metal's d and 0.7 for a metal's p."}, "notes": ["Our DFT code projects the states on free atoms' orbitals, made orthogonal by Löwdin's method, and our own script averages over energy, so counts and shares are approximate.", "A shell's centre is the mean energy of the middle 80% of its filled states, over all its element's atoms, and its marks are the means around their 10% and 90% points. Its count includes its share of the bonds, so a formally empty shell has one too.", "Energies are from the valence-band top, and states are counted down to −12 eV. A shell may have gaps between its marks, so its centre is a mean and needn't be a level. Weight in a distant band can pull a mark far out, and the centre too.", "The shares of the highest filled and the lowest empty state are means over any states that are degenerate with them. Those within 0.3 eV can differ, since a flatter band nearby can outweigh that state.", "The rest of the states lies in shells that aren't named, such as most elements' outer s, or in no orbital, as between the atoms.", "The remaining notes are on the crystal's structure and ground state.", "In a crystal of molecules, the gap in r²SCAN+rVV10 was typically 35 to 45% narrower than by G₀W₀ in our tests."], "caution": "Some of these results are doubtful; see the notes after them.", "values": {"filled_shells": {"C 2p": {"electrons_per_atom": 2.5, "centre_eV": -5.4, "lower_mark_eV": -9.5, "upper_mark_eV": -3.2}, "H 1s": {"electrons_per_atom": 0.6, "centre_eV": -6.89, "lower_mark_eV": -10.3, "upper_mark_eV": -3.9}, "O 2p": {"electrons_per_atom": 4.7, "centre_eV": -3.63, "lower_mark_eV": -7.5, "upper_mark_eV": -1.0}, "N 2p": {"electrons_per_atom": 3.9, "centre_eV": -6.27, "lower_mark_eV": -9.5, "upper_mark_eV": -1.7}, "S 3p": {"electrons_per_atom": 4.4, "centre_eV": -1.57, "lower_mark_eV": -5.7, "upper_mark_eV": -0.1}}, "shares_within_0.3_eV_of_the_valence_band_top_percent": {"S 3p": 71, "N 2p": 25, "C 2p": 2, "O 2p": 1, "the rest": 1}, "shares_within_0.3_eV_of_the_conduction_band_bottom_percent": {"C 2p": 46, "O 2p": 45, "H 1s": 2, "N 2p": 1, "the rest": 6}, "shares_of_the_highest_filled_state_percent": {"S 3p": 73, "N 2p": 23, "C 2p": 2, "the rest": 1}, "shares_of_the_lowest_empty_state_percent": {"C 2p": 46, "O 2p": 44, "H 1s": 3, "N 2p": 1, "the rest": 7}}, "structure": {"cell": {"a": 6.21, "b": 6.51, "c": 9.199, "alpha": 80.92, "beta": 80.06, "gamma": 75.84}, "sites": [["C", "2i", 0.105, 0.4054, 0.4903], ["C", "2i", 0.2337, 0.0227, 0.1167], ["C", "2i", 0.3195, 0.8996, 0.7161], ["C", "2i", 0.379, 0.6918, 0.8149], ["H", "2i", 0.0546, 0.6381, 0.8596], ["H", "2i", 0.1583, 0.9983, 0.7571], ["H", "2i", 0.177, 0.7887, 0.5623], ["H", "2i", 0.22, 0.5033, 0.7227], ["H", "2i", 0.2491, 0.4194, 0.9014], ["H", "2i", 0.2633, 1.0084, 0.4956], ["H", "2i", 0.3823, 0.7258, 0.9266], ["H", "2i", 0.4477, 0.9892, 0.7128], ["H", "2i", 0.4556, 0.7701, 0.5143], ["H", "2i", 0.4557, 0.3994, 0.2254], ["O", "2i", 0.0926, 0.2614, 0.418], ["O", "2i", 0.2733, 0.41, 0.5475], ["N", "2i", 0.2113, 0.1921, 0.0458], ["N", "2i", 0.2158, 0.5548, 0.8248], ["N", "2i", 0.3074, 0.864, 0.5618], ["S", "2i", 0.2586, 0.7918, 0.2177]], "relaxed_in": "r²SCAN+rVV10", "starting_structure": "a measured one from the Crystallography Open Database"}, "ground_state": {"method": "r²SCAN+rVV10", "program": "our DFT code", "energy_above_hull_meV_per_atom": 114, "magnetic_order": "none"}, "notes_on_the_results": {"notes": ["What a shell has below the lowest energy that is counted, as in the 2s bands of N, O and F, is left out, so its count can be short. That limit may run through a band here, so the marks and centres of H 1s may depend on it.", "The remaining notes are on the crystal's structure and ground state.", "Its volume ends 6% smaller than in the measured structure from which it began. The calculation leaves out thermal and zero-point expansion."]}, "run_times": {"this_property": ["Our DFT code, r²SCAN+rVV10 single point with density of states (40 atoms, 60 k-points, 630-point k-mesh for the density of states): 44 s on 16 vCPUs (AMD EPYC)."]}}